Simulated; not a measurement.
{"formula": "Ca4MgRu", "space_group": "C2/c", "property": "relaxed structure and formation energy", "method": {"name": "r²SCAN", "program": "dft", "known_error": "On alloys and other crystals with few anions or none in our tests, it missed measured formation enthalpies by 0.05 eV per atom and volumes by 1.5% on average. Its competing phases and elements may have used any of our builds. Put on one zero, their energies agreed within 0.13 meV per atom in nine of ten, but about one magnetic run in fifty ended in another state."}, "notes": ["A learned potential took the relaxation's first steps, and DFT finished it. No distortion of lower symmetry was looked for, except any that an order of spins or orbitals brings, so the crystal may be unstable against one.", "The hull is built from a list of measured and predicted phases of these elements, in the same method. Most of those were relaxed by a learned potential and then loosely by DFT, which in a few left the potential's cell as it was.", "In our tests the cohesive energies of 22 transition metals missed by 0.4 eV per atom on average, and a compound carries its elements' errors in proportion.", "The states at the Fermi level are averaged over about 0.1 eV.", "A label such as Ca1 counts that element's sites, in the structure's order.", "The formation energy is relative to fcc Ca, hcp Mg and hcp Ru.", "Our list of phases has no other structure of this formula, so none was compared.", "The calculation leaves out spin–orbit coupling, which is strong on Ru, and can change or remove the moments, and with them the order and any gap.", "r²SCAN can give a metal moments that are too large, or that the real one lacks, and can choose the wrong order."], "structure": {"cell": {"a": 9.413, "b": 13.952, "c": 6.042, "beta": 108.76}, "sites": [["Ca", "8f", 0.1064, 0.1666, 0.0566], ["Ca", "8f", 0.2231, 0.423, 0.3645], ["Mg", "4e", 0, 0.6228, 0.25], ["Ru", "4e", 0, 0.0007, 0.25]], "relaxed_in": "r²SCAN", "before_relaxation": {"source": "a calculated one from the Alexandria database", "space_group": "C2/c", "cell": {"a": 9.277, "b": 13.679, "c": 6.293, "beta": 109.46}, "sites": [["Ca", "8f", 0.1042, 0.1638, 0.0541], ["Ca", "8f", 0.2274, 0.4223, 0.368], ["Mg", "4e", 0, 0.623, 0.25], ["Ru", "4e", 0, 0.0008, 0.25]]}}, "values": {"formation_energy_eV_per_atom": 0.04, "energy_above_hull_meV_per_atom": 79, "cohesive_energy_eV_per_atom": 2.68, "band_gap_eV": 0.0, "states_at_fermi_level_per_eV_per_atom": 0.69, "unenhanced_sommerfeld_coefficient_mJ_per_K2_per_mol_of_atoms": 1.63, "density_g_per_cm3": 2.53, "volume_Å3_per_atom": 31.31, "magnetic_order": "antiferromagnetic", "kind_of_order_is_decided_in_this_method": true, "net_moment_μB_per_formula_unit": 0.0, "dimensions_of_bonding": 3, "is_polar": false, "nearest_neighbours_Å": {"Ca–Ru": 2.91, "Ca–Mg": 3.42}, "neighbours": {"Ca1": "2 Ru at 2.91 and 2.95 Å (62° apart), 2 Mg at 3.45 and 3.56 Å and 7 Ca at 3.53 to 3.79 Å", "Ca2": "2 Ru at 3.07 and 3.10 Å (59° apart), 3 Mg (1 at 3.42, 1 at 3.66 and 1 at 3.69 Å) and 8 Ca at 3.57 to 4.02 Å", "Mg": "10 Ca at 3.42 to 3.69 Å", "Ru": "8 Ca at 2.91 to 3.10 Å and 2 Ru at 3.02 Å"}, "lowest_mixture_of_other_formulas": [{"formula": "Ca", "share_of_atoms": 0.667}, {"formula": "Mg3Ru2", "space_group": "P4_132", "share_of_atoms": 0.278, "formation_energy_eV_per_atom": -0.138, "structure_is_from": "the Materials Project"}, {"formula": "Ru", "share_of_atoms": 0.056}], "energy_above_that_mixture_meV_per_atom": 79}, "run_times": {"relaxation_and_ground_state": ["The learned potential PET-MAD, first guess at the structure, which DFT may not use (12 atoms): 14 s on 4 vCPUs (AMD EPYC).", "r²SCAN single point, 2 runs (12 atoms): 19 s (120 k-points, light settings) and 31 s (24 k-points, spin-polarised) on 4 vCPUs (AMD EPYC).", "r²SCAN single point, 14 runs (spin-polarised): from 11 s (12 atoms, 120 k-points, light settings) to 64 s (24 atoms, 120 k-points) on 16 vCPUs (AMD EPYC), summing to 7.3 min.", "r²SCAN relaxation (12 atoms, 96 k-points, spin-polarised, 8 steps): 37 s on 16 vCPUs (AMD EPYC).", "r²SCAN single point (12 atoms, 120 k-points, spin-polarised, light settings): 2.0 min on 16 vCPUs (AMD EPYC).", "r²SCAN single point with band energies (24 atoms, 120 k-points, bands at 124 k-points, spin-polarised): 2.1 min on 16 vCPUs (AMD EPYC).", "Together these used 3.3 vCPU-hours."]}}